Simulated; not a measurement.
{"material": "amorphous Ta₅₃Zr₂₆Ti₁₆Ge₅ oxide", "family": "optical oxide films and glasses", "design": {"base": "Ta", "second": "Zr", "second_percent": 26, "third": "Ge", "third_percent": 5, "fourth": "Ti", "fourth_percent": 16}, "nominal_atomic_percent": {"Ge": 1.53, "O": 69.37, "Ta": 16.23, "Ti": 4.9, "Zr": 7.96}, "method": "The learned potential PET-MAD-S 1.6 cooled 6 melts of about 99 atoms (starting temperature 3800 to 4500 K) at 83 to 98 K/ps, with its pressure corrected to DFT's, to 45% of their starting temperature, and then to 300 K in a few ps. r²SCAN+rVV10 then relaxed each glass's atoms and volume at 0 K. Springs kept the hot anions from pairing. So fast a quench leaves more disorder than a real glass has, and the composition may really crystallise or unmix. VASP then calculated the cells in r²SCAN+rVV10 at one k-point, without spin. A cell counts as relaxed if no force is over 0.15 eV/Å. A learned potential proposes how the ions follow a strain or a field, and directions in which it slides are pinned. That can leave one cell's modulus a fifth too high. The moduli are Voigt's averages, an upper bound. Neighbours are counted within 1.32 times the cation's usual distance to its three nearest anions, and their means are over the cations. The mean bond length averages each kind of bond's median. The formation energy is from the elements' crystals and molecules, whose runs had their own cutoff and k-meshes, with no correction. The electrons' responses are plain r²SCAN's. The spectrum is of independent electrons on a finer mesh, with the empty bands raised by HSE06's shift. Tauc's line is fitted where α is 30,000 to 200,000 per cm, and no gap is given where it ends well below the cells' lowest transitions. The index is at 633 nm, from ε∞ in a finite field, with that spectrum's dispersion.", "check_against_measurements": {"summary": "Against measurements on dense films and bulk glasses of oxides and oxynitrides, this method's mean error, and its root-mean-square error in a change, were: density 1% low and 5% (45 cases); Young's modulus 18% low and 21% (29 cases); index 1% high and 3% (34 cases); dielectric constant κ 3% low and 37% (76 cases); Tauc gap 13% low and 23% (31 cases, and 1 with no value). Over amorphous materials of all sorts, they were 1% high and 2% for 50 bond lengths, and 1% high and 13% for 53 coordination numbers. No formation energy or thermal conductivity was compared.", "properties": {"density": {"bar": "met", "least_change_taken_as_resolved": "12%"}, "Young's modulus": {"bar": "missed, with an error in a change of 21% (23% among films), against a bar of 11% and 64% for predicting no change", "least_change_taken_as_resolved": "26%"}, "refractive index": {"bar": "missed, with an error in a change of 4.1% among films, against a bar of 3.5% and 19% for predicting no change", "least_change_taken_as_resolved": "7%"}, "dielectric constant κ": {"bar": "missed, with an error in a change of 37% (45% among films), against a bar of 15% and 90% for predicting no change", "least_change_taken_as_resolved": "57%"}, "Tauc gap": {"bar": "missed, with an error in a change of 23%, against a bar of 9% and 39% for predicting no change", "least_change_taken_as_resolved": "26%"}, "mean bond length": {"bar": "missed, with an error in a change of 2.7% among films, against a bar of 2% and 22% for predicting no change", "least_change_taken_as_resolved": "4%"}, "mean coordination number": {"bar": "missed, with an error in a change of 13% (15% among films), against a bar of 10% and 69% for predicting no change", "least_change_taken_as_resolved": "17%"}}}, "density_g_per_cm3": {"mean": 6.443, "standard_error": 0.14, "cells": 6}, "youngs_modulus_gpa": {"mean": 97.424, "standard_error": 7.692, "cells": 6}, "refractive_index": {"mean": 2.135, "standard_error": 0.035, "cells": 4}, "static_dielectric_constant": {"mean": 19.617, "standard_error": 1.555, "cells": 4}, "tauc_gap_ev": {"mean": 4.627, "standard_error": 0.02, "cells": 4}, "mean_coordination": {"mean": 5.747, "standard_error": 0.07, "cells": 6}, "mean_bond_length_angstrom": {"mean": 1.997, "standard_error": 0.005, "cells": 6}, "formation_energy_ev_per_atom": {"mean": -3.156, "standard_error": 0.01, "cells": 6}, "reuss_lower_bound_on_youngs_modulus_gpa": 64.568, "neighbours": {"Ge": {"O": {"number": 4.333, "median_distance_angstrom": 1.765}}, "O": {"Ge": {"number": 0.095, "median_distance_angstrom": 1.765}, "Ta": {"number": 1.352, "median_distance_angstrom": 1.973}, "Ti": {"number": 0.357, "median_distance_angstrom": 1.897}, "Zr": {"number": 0.735, "median_distance_angstrom": 2.117}}, "Ta": {"O": {"number": 5.802, "median_distance_angstrom": 1.973}}, "Ti": {"O": {"number": 5.069, "median_distance_angstrom": 1.897}}, "Zr": {"O": {"number": 6.312, "median_distance_angstrom": 2.117}}}, "spectrum": {"note": "Near and below the gap it includes the defect states that so fast a quench leaves.", "photon_energy_ev": [3.6, 4.1, 4.6, 5.1, 5.6, 6.1, 6.6, 7.1, 7.6], "epsilon_2": [0.0, 0.0, 0.013, 0.569, 2.134, 3.941, 5.153, 5.674, 5.556]}, "notes_on_the_results": {"remarks": ["HSE06's highest filled and lowest empty levels at Γ, which may be a defect's, lie 4.66, 4.69, 4.62, 4.61 eV apart in the cells. It puts the six levels on each side of the gap 1.18 eV further apart, on average, than r²SCAN does.", "Tauc's line is fitted to the cells' mean r²SCAN spectrum of independent electrons, raised by that much, where α is 30,000 to 200,000 cm⁻¹. α first reaches 10,000 cm⁻¹ at 4.80 eV and 100,000 cm⁻¹ at 5.30 eV.", "The cells' own indices are 2.165, 2.147, 2.195, 2.031, and those cells' mean density is 6.429 g/cm³."]}, "run_times": ["melt and quench on the learned potential PET-MAD-S 1.6 (with VASP's single points, to correct its pressure), 6 runs (98 to 101 atoms): 5,844 to 7,824 s each on 4 vCPUs (AMD EPYC).", "r²SCAN+rVV10 relaxation in VASP, 6 runs (98 to 101 atoms): 1,002 to 2,825 s each on 16 vCPUs (AMD EPYC).", "r²SCAN response to a field in VASP, 4 runs (98 to 101 atoms): 1,620 to 2,477 s each on 16 vCPUs (AMD EPYC, Intel Xeon).", "r²SCAN+rVV10 force constants in VASP, 4 runs (98 to 101 atoms): 1,260 to 1,845 s each on 16 vCPUs (AMD EPYC).", "r²SCAN+rVV10 elastic constants in VASP, 6 runs (98 to 101 atoms): 1,704 to 2,985 s each on 16 vCPUs (AMD EPYC, Intel Xeon).", "HSE06 levels in VASP, 4 runs (98 to 101 atoms): 235 to 697 s each on 16 vCPUs (AMD EPYC).", "r²SCAN optical spectrum in VASP, 4 runs (98 to 101 atoms): 918 to 1,301 s each on 16 vCPUs (AMD EPYC)."]}